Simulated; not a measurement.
{"formula": "RaLaFeO4", "space_group": "I4mm", "property": "altermagnetism and spin splitting", "method": {"name": "r²SCAN+U (U = 2.5 eV on Fe)", "program": "dft", "known_error": "Its classing of a given order agreed with a second analysis for all 137 antiferromagnets in our tests, so it is as sure as the calculated order and structure."}, "notes": ["In the calculated order, spins are opposed in all of the Fe–Fe pairs at 3.93 Å and in none at 5.56 Å. The real crystal's pattern can be another.", "The values leave out spin–orbit coupling.", "The remaining notes are on the crystal's structure and ground state.", "Nearly all the compounds of Ra from which the hull is built are copies of like elements' compounds, so a missing competing phase is likelier than usual.", "In our tests on oxides, the gap in r²SCAN with a U missed measured ones by 0.5 eV on average, and was about as often too wide as too narrow.", "r²SCAN+U can choose the wrong magnetic order, or give one to a crystal that really has none."], "values": {"is_altermagnet": false, "largest_spin_moment_within_a_sphere_μB": 3.78}, "structure": {"cell": {"a": 3.935, "c": 14.015}, "sites": [["Ra", "2a", 0, 0, 0], ["La", "2a", 0, 0, 0.2852], ["Fe", "2a", 0, 0, 0.6674], ["O", "2a", 0, 0, 0.4442], ["O", "2a", 0, 0, 0.8047], ["O", "4b", 0, 0.5, 0.1583]], "relaxed_in": "r²SCAN+U (U = 2.5 eV on Fe)", "starting_structure": "a guess, made by putting other elements into another crystal's structure, with its cell estimated from like compounds, by learned potentials and a fit to DFT's volumes"}, "ground_state": {"method": "r²SCAN+U", "program": "dft", "energy_above_hull_meV_per_atom": 46, "magnetic_order": "antiferromagnetic"}, "notes_on_the_results": {"notes": ["It isn't an altermagnet, since a translation takes one spin's atoms to the other's, which makes the two spins' bands the same at every k-point. None of the orders that were searched is one."]}}